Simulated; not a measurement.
{"material": "YCoIn5", "space_group": "P4/mmm (123)", "method": "Plane-wave PAW DFT in our DFT code, on a perfect, fully ordered crystal, which may really be disordered, or stable only at another pressure or temperature. The main method, r²SCAN, relaxed it at 0 K within its space group, and searched its primitive cell for a lower electronic or magnetic state. Its Fermi surface is in r²SCAN, PBEsol, LAK (the meta-GGA of Lebeda, Aschebrock and Kümmel), HSE06 and r²SCAN with spin–orbit coupling, all from that structure and any moments, with no further search. Spin–orbit coupling is left out unless it's named. The interpolated bands were cut into sheets at a row of energies, for a thermal mean at 295 K, and Chambers's formula was summed over the electrons' semiclassical orbits on them, without magnetic breakdown. Except in any section on phonons, the scattering isn't calculated. Every state is assumed to have either the same mean free path λ or the same relaxation time, whose size then cancels from the weak-field Hall coefficient.", "definitions": "The Hall tensor R is that of E = (R B) × J, and is negative for electrons. Its mean is a third of its trace. The Hall density is 1/|eR|, from that mean, and counts the carriers only for a single round pocket. ρλ is the resistivity times an equal path, and its mean is that of the mean conductivity. The Hall mobility is the size of the mean R over the mean resistivity, so in an anisotropic metal it mixes directions. It's left out where the anisotropy is extreme, or puts it above the mobility for every choice of axes. The ballistic conductance is per area of the named plane. x lies along a, y in the plane of a and b, and z at right angles to both.", "tests": "Our tests, as shares of a Hall tensor's largest component (or of 0.5e-10 m³/C, if that is more), for assumed scattering: in the main method, finer meshes and sheets moved about 4,000 metals' tensors at 0 K by a median 0.3%, about one in 100 by over 10%, and the worst by 56%. Our own sum over the triangles stands in for the orbits where the usual sheets failed, where ρλ differs over tenfold between directions, or where the tensors at 0 and 295 K lie very far apart. In PBEsol, VASP with BoltzTraP2 repeated 131 cells of up to 8 atoms within a median 2.5% for equal paths and 5% for equal times, though a tenth were over about 20% off, and the worst 73%. The finer settings moved the mean transverse magnetoresistance at 100 T nm by a median 0.3% of itself and up to 20%, where it's over 0.001%. HSE06's k-mesh is twice as coarse as the others', and neither it nor the phonons' meshes were tested.", "lab_check": "Our Hall coefficients missed their lab check, which was fixed beforehand for equal paths. In 15 nonmagnetic compounds at room temperature, two of them silicides and none an aluminide, the main method's differed from the measured ones by a median 59%, with one sign wrong, and 5 of 14 elements' signs were wrong too. For equal times the compounds' differed by 57%, with no sign wrong. With the phonons' own scattering they differed by 39%, with no sign wrong, in the 14 that gave a value. Most of the measurements are of films or were read off figures, and three doubtful ones were left out. Other studies of three of our worst misses, which we looked for only afterwards, differ from those used by up to tenfold and lie nearer to ours, so these figures may overstate our errors up to twofold.", "doubts": ["Some of these results are doubtful; see the notes after them."], "with_the_phonons'_scattering": "Its phonons weren't calculated, so its stability is unchecked too.", "Hall_coefficient_at_295_K_for_assumed_scattering_1e-10_m3_C": {"r²SCAN": {"equal_mean_free_paths": {"field along a": 2.89, "field along c": -3.02, "mean": 0.918}, "equal_relaxation_times": {"field along a": 1.73, "field along c": -3.56, "mean": -0.031}}, "PBEsol": {"equal_mean_free_paths": {"field along a": 2.97, "field along c": -2.62, "mean": 1.1}, "equal_relaxation_times": {"field along a": 1.99, "field along c": -3.25, "mean": 0.242}}, "LAK": {"equal_mean_free_paths": {"field along a": 4.17, "field along c": -2.81, "mean": 1.85}, "equal_relaxation_times": {"field along a": 2.61, "field along c": -3.42, "mean": 0.602}}, "HSE06": {"equal_mean_free_paths": {"field along a": 2.42, "field along c": -3.28, "mean": 0.521}, "equal_relaxation_times": {"field along a": 1.79, "field along c": -3.72, "mean": -0.047}}, "r²SCAN with spin–orbit coupling": {"equal_mean_free_paths": {"field along a": 3.44, "field along c": -3.34, "mean": 1.18}, "equal_relaxation_times": {"field along a": 2.03, "field along c": -3.69, "mean": 0.123}}}, "its_mean_for_equal_paths": {"sign": "All 5 methods with a value have it positive, though they share that assumption.", "range_across_methods_1e-10_m3_C": 1.33, "as_percent_of_their_mean_size": 120.0}, "from_that_mean": {"r²SCAN": {"sign": "as of holes", "Hall_density_1e22_per_cm3": 6.8, "Hall_density_per_atom": 1.5, "Hall_mobility_for_each_nm_of_path_cm2_V_s": 0.477}, "PBEsol": {"sign": "as of holes", "Hall_density_1e22_per_cm3": 5.65, "Hall_density_per_atom": 1.24, "Hall_mobility_for_each_nm_of_path_cm2_V_s": 0.597}, "LAK": {"sign": "as of holes", "Hall_density_1e22_per_cm3": 3.38, "Hall_density_per_atom": 0.744, "Hall_mobility_for_each_nm_of_path_cm2_V_s": 0.923}, "HSE06": {"sign": "as of holes", "Hall_density_1e22_per_cm3": 12.0, "Hall_density_per_atom": 2.64, "Hall_mobility_for_each_nm_of_path_cm2_V_s": 0.276}, "r²SCAN with spin–orbit coupling": {"sign": "as of holes", "Hall_density_1e22_per_cm3": 5.27, "Hall_density_per_atom": 1.16, "Hall_mobility_for_each_nm_of_path_cm2_V_s": 0.606}}, "by_band_in_r²SCAN_for_equal_paths": {"about": "The bands near the Fermi level, upwards in energy, but for those with next to no part. Two that a screw axis sticks together on a face of the zone count as one.", "bands": [{"percent_of_the_conductivity": 0.3, "part_of_the_mean_Hall_coefficient_1e-10_m3_C": 0.304}, {"percent_of_the_conductivity": 35.6, "part_of_the_mean_Hall_coefficient_1e-10_m3_C": 3.0}, {"percent_of_the_conductivity": 38.3, "part_of_the_mean_Hall_coefficient_1e-10_m3_C": -1.56}, {"percent_of_the_conductivity": 25.8, "part_of_the_mean_Hall_coefficient_1e-10_m3_C": -0.819}]}, "magnetoresistance": {"about": "The rise of the resistivity in a field, in % and to no finer than 0.001, for equal paths. It depends only on the field times the path. A mean is over fields and currents along x, y and z. These values have no lab check.", "transverse_mean": {"r²SCAN": {"100 T nm": 1.8, "1000 T nm": 43.0}, "PBEsol": {"100 T nm": 1.6, "1000 T nm": 41.0}, "LAK": {"100 T nm": 1.6, "1000 T nm": 40.0}, "HSE06": {"100 T nm": 1.7, "1000 T nm": 43.0}, "r²SCAN with spin–orbit coupling": {"100 T nm": 1.5, "1000 T nm": 40.0}}, "longitudinal_mean": {"r²SCAN": {"100 T nm": 0.48, "1000 T nm": 9.6}, "PBEsol": {"100 T nm": 0.48, "1000 T nm": 9.3}, "LAK": {"100 T nm": 0.49, "1000 T nm": 10.0}, "HSE06": {"100 T nm": 0.44, "1000 T nm": 9.6}, "r²SCAN with spin–orbit coupling": {"100 T nm": 0.39, "1000 T nm": 9.0}}, "in_r²SCAN_at_100_T_nm": {"field along x": {"current along x": 0.36, "current along y": 1.1, "current along z": 3.5}, "field along y": {"current along x": 1.1, "current along y": 0.36, "current along z": 3.5}, "field along z": {"current along x": 0.73, "current along y": 0.73, "current along z": 0.71}}}, "Fermi_surface": {"r²SCAN": {"rho_lambda_1e-16_ohm_m2": {"along a": 16.6, "along c": 28.4, "mean": 19.2}, "mean_speed_1e5_m_s": 7.42, "ballistic_conductance_1e15_S_m2": {"(001)": 0.302, "(100)": 0.404, "(110)": 0.441, "(101)": 0.397, "(111)": 0.421}}, "PBEsol": {"rho_lambda_1e-16_ohm_m2": {"along a": 16.3, "along c": 25.5, "mean": 18.5}, "mean_speed_1e5_m_s": 7.15, "ballistic_conductance_1e15_S_m2": {"(001)": 0.327, "(100)": 0.414, "(110)": 0.453, "(101)": 0.413, "(111)": 0.435}}, "LAK": {"rho_lambda_1e-16_ohm_m2": {"along a": 16.7, "along c": 32.7, "mean": 20.0}, "mean_speed_1e5_m_s": 7.29, "ballistic_conductance_1e15_S_m2": {"(001)": 0.272, "(100)": 0.398, "(110)": 0.431, "(101)": 0.382, "(111)": 0.409}}, "HSE06": {"rho_lambda_1e-16_ohm_m2": {"along a": 16.2, "along c": 28.3, "mean": 18.9}, "mean_speed_1e5_m_s": 8.75, "ballistic_conductance_1e15_S_m2": {"(001)": 0.309, "(100)": 0.415, "(110)": 0.449, "(101)": 0.404, "(111)": 0.428}}, "r²SCAN with spin–orbit coupling": {"rho_lambda_1e-16_ohm_m2": {"along a": 16.8, "along c": 29.1, "mean": 19.5}, "mean_speed_1e5_m_s": 7.32, "ballistic_conductance_1e15_S_m2": {"(001)": 0.294, "(100)": 0.398, "(110)": 0.436, "(101)": 0.391, "(111)": 0.416}}}, "at_0_K": {"Hall_coefficient_1e-10_m3_C": {"r²SCAN": {"equal_mean_free_paths": {"field along a": 2.56, "field along c": -3.04, "mean": 0.693}, "equal_relaxation_times": {"field along a": 1.58, "field along c": -3.57, "mean": -0.137}}}, "largest_change_of_a_component_with_finer_meshes_and_sheets_in_r²SCAN": {"equal_mean_free_paths": {"1e-10_m3_C": 0.007, "percent_of_the_largest_component": 0.2}, "equal_relaxation_times": {"1e-10_m3_C": 0.006, "percent_of_the_largest_component": 0.2}}}, "copper_calculated_likewise": {"Hall_coefficient_at_295_K_1e-10_m3_C": {"with_the_phonons'_scattering": {"r²SCAN": -0.399, "PBEsol": -0.389, "RPBE": -0.477}, "equal_mean_free_paths": {"r²SCAN": -0.357, "PBEsol": -0.358, "LAK": -0.35, "HSE06": -0.375}, "equal_relaxation_times": {"r²SCAN": -0.452, "PBEsol": -0.453, "LAK": -0.444, "HSE06": -0.472}}, "transverse_magnetoresistance_at_100_T_nm_percent": {"r²SCAN": 0.027, "PBEsol": 0.027, "LAK": 0.027, "HSE06": 0.028}}, "structure_in_r²SCAN": {"conventional_cell": {"lengths_A": [4.5458, 4.5458, 7.4591], "angles_deg": [90.0, 90.0, 90.0]}, "primitive_vectors_A": [[4.5458, 0.0, 0.0], [0.0, 4.5458, 0.0], [0.0, 0.0, 7.4591]], "fractional_sites": [["Y", 0.0, 0.0, 0.0], ["Co", 0.0, 0.0, 0.5], ["In", 0.5, 0.5, 0.0], ["In", 0.0, 0.5, 0.3078], ["In", 0.5, 0.0, 0.3078], ["In", 0.0, 0.5, 0.6922], ["In", 0.5, 0.0, 0.6922]]}, "notes_on_the_results": {"doubts": ["In HSE06 the program warned of a possible lower state, with a gap or unpaired spins, though true metals can get that warning too. None was searched for.", "In r²SCAN its bands' parts of the mean Hall coefficient for equal paths nearly cancel, so unequal scattering could change even its sign."]}, "run_times": ["r²SCAN relaxation of the crystal, with a search for lower electronic states, in our DFT code (7 atoms): 62 s on 32 vCPUs (AMD EPYC).", "r²SCAN Fermi sheets at 295 K, with their orbits in a magnetic field, in our DFT code (7 atoms): 760 s on 16 vCPUs (Intel Xeon).", "r²SCAN Fermi sheets at 0 K, with their orbits in a magnetic field, in our DFT code, 2 runs (7 atoms): 37 to 79 s each on 16 vCPUs (Intel Xeon).", "PBEsol Fermi sheets at 295 K, with their orbits in a magnetic field, in our DFT code (7 atoms): 113 s on 16 vCPUs (AMD EPYC).", "LAK Fermi sheets at 295 K, with their orbits in a magnetic field, in our DFT code (7 atoms): 130 s on 16 vCPUs (Intel Xeon).", "HSE06 Fermi sheets at 295 K, with their orbits in a magnetic field, in our DFT code (7 atoms): 223 s on 16 vCPUs (Intel Xeon).", "r²SCAN with spin–orbit coupling Fermi sheets at 295 K, with their orbits in a magnetic field, in our DFT code (7 atoms): 153 s on 16 vCPUs (Intel Xeon)."]}